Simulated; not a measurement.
{"formula": "C10H18N2S2", "space_group": "C2/c", "property": "refractive index and optical absorption", "method": {"name": "r²SCAN+rVV10 by independent particles, moved to HSE06's gap, without excitons, local fields, phonons or spin–orbit coupling", "program": "dft", "known_error": "In our tests on three crystals of molecules or rare-gas atoms the refractive index was 6 to 9% too high, partly because their relaxed cells are denser than the measured ones."}, "notes": ["Local fields, which are strong in a molecule or a molecular ion, would lower the index most along its bonds, and can halve the birefringence.", "The onsets rest on HSE06's gap, which is too narrow in such crystals, and leave out excitons, which lower a real edge and so take back much of that error, or reverse it. In our two tests, that gap lay 0.3 and 0.4 eV above the measured edge of absorption.", "Coordinates of k are in the reciprocal axes of the conventional cell."], "caution": "The crystal's structure or ground state is in some doubt; see the notes after the results.", "structure": {"cell": {"a": 17.688, "b": 7.072, "c": 9.41, "beta": 93.62}, "sites": [["C", "8f", 0.0378, 0.0258, 0.2159], ["C", "8f", 0.0406, 0.3573, 0.2785], ["C", "8f", 0.1473, 0.3271, 0.0355], ["C", "8f", 0.1524, 0.2089, 0.1711], ["C", "8f", 0.2071, 0.2908, 0.2864], ["H", "8f", 0.0441, 0.3576, 0.395], ["H", "8f", 0.0692, 0.4824, 0.2414], ["H", "8f", 0.1078, 0.2646, -0.0453], ["H", "8f", 0.1294, 0.4718, 0.0566], ["H", "8f", 0.1697, 0.0656, 0.1453], ["H", "8f", 0.1929, 0.4372, 0.3107], ["H", "8f", 0.2066, 0.208, 0.3844], ["H", "8f", 0.2031, 0.3362, -0.0071], ["H", "8f", 0.2646, 0.2896, 0.2505], ["N", "8f", 0.0766, 0.1875, 0.2253], ["S", "8f", 0.0665, 0.1682, 0.6336]], "relaxed_in": "r²SCAN+rVV10", "starting_structure": "a measured one from the Crystallography Open Database"}, "values": {"refractive_index_at_long_wavelengths": 1.77, "electronic_permittivity": 3.13, "refractive_index_at_589_nm": 1.84, "refractive_index_at_589_nm_by_polarisation": {"at 45° from c": 1.67, "at 42° from a": 1.8, "along b": 2.03}, "birefringence_at_long_wavelengths": 0.282, "birefringence_at_589_nm": 0.366, "abbe_number": null, "onset_of_direct_absorption_at_1_per_μm_eV": 2.77, "onset_above_band_gap_eV": 0.1, "onset_of_direct_absorption_at_10_per_μm_eV": 3.72, "direct_absorption_at_589_nm_per_μm": 0, "efficiency_of_an_ideal_solar_cell_0.5_μm_thick_by_direct_absorption_percent": 7.2}, "ground_state": {"method": "r²SCAN+rVV10", "program": "dft", "energy_above_hull_meV_per_atom": 125, "magnetic_order": "none"}, "notes_on_the_results": {"notes": ["Every transition is moved up by 0.83 eV, which makes the least direct gap 2.70 eV, as in HSE06. The band gap in HSE06 is 2.67 eV, and without phonons nothing is absorbed between the two.", "The transition across r²SCAN+rVV10's least direct gap, at the zone-boundary point k = (1, 0, 0), is weak: its Kane energy 2|p|²/m is 0.05 eV, as a mean over polarisations. The first transition at that point whose mean Kane energy is 1 eV or more lies 0.99 eV higher.", "Some polarisation reaches 1 per μm at 2.71 eV, and at 3.31 eV all of them do, a spread of 0.60 eV. The first polarisation lies along b and the last at 20° from a, 90° apart.", "Up to 10 eV, the mean ε₂, smoothed by 0.1 eV, has peaks of 0.73 at 3.3 eV, 3.3 at 4.0 eV, 0.30 at 5.0 eV and 3.7 at 5.9 eV.", "The mean index rises by 0.0767 from 656 to 486 nm, for an Abbe number of 10.9, which doesn't count, since the crystal absorbs at or near those wavelengths.", "Sunlight (AM1.5G) offers 4.3 mA/cm² above the band gap of 2.67 eV, of which a film 500 nm thick on a mirror, with no reflection at its front, absorbs 3.3. With only the radiative loss of a perfect absorber with that gap, a film's efficiency would be 7.2%.", "The remaining notes are on the crystal's structure and ground state.", "The crystal's relaxation moved far from the starting structure.", "Its volume ends 8% smaller than in the measured structure from which it began. The calculation leaves out thermal and zero-point expansion.", "In our tests on crystals of molecules, so narrow a gap in r²SCAN+rVV10 was typically 25 to 40% narrower than HSE06's, which may itself be too narrow."]}, "run_times": {"this_property": ["HSE06 single point with band energies (64 atoms, 30 k-points, bands at 5 k-points): 67 s on 32 vCPUs (Intel Xeon).", "r²SCAN+rVV10 single point with independent-particle optics (64 atoms, 36 k-points, 228 bands, k·p interpolation between the k-points): 32 s on 16 vCPUs (AMD EPYC).", "r²SCAN+rVV10 single point with independent-particle optics (64 atoms, 36 k-points, 1 k-point for the optics, 82 empty bands): 37 s on 16 vCPUs (Intel Xeon).", "Together these used 54 vCPU-minutes."]}}